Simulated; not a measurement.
{"formula": "Fe(TeO3)F", "space_group": "P2_1/c", "property": "effective masses", "method": {"name": "r²SCAN+U without spin–orbit coupling or phonons, as the bare bands' conductivity masses, averaged over each edge's carriers at 300 K", "program": "The DFT code and BoltzTraP2 26.3.1"}, "notes": ["A carrier's mass is the harmonic mean over directions.", "The distance to the next band is the least at one k-point, among the states within 0.1 eV of the edge.", "Spin–orbit coupling on its heavy atoms can change the masses markedly.", "The moments are held in their order, which a real crystal may have lost at 300 K. Another order, even of nearly the same energy, can halve or double a heavy mass.", "Values are capped at 50 mₑ. A heavier mass is only rough, and the interpolation's noise can make it far too light.", "These masses can depend strongly on the U, and with the same U two codes differed by a quarter in one of our tests. Real carriers in such a crystal may hop as small polarons, which are left out.", "Coordinates of k are in the reciprocal axes of the conventional cell.", "The remaining notes are on the crystal's structure and ground state.", "In our tests on oxides, the gap in r²SCAN with a U missed measured ones by 0.5 eV on average, and was about as often too wide as too narrow.", "r²SCAN+U can choose the wrong magnetic order, or give one to a crystal that really has none."], "caution": "Some of these results are doubtful; see the notes after them.", "values": {"electron_mass_mₑ": 13, "electron_masses_by_direction_mₑ": {"along a": 5.3, "along b": 37, "normal to the ab plane": "over 50"}, "electron_density_of_states_mass_mₑ": 16, "effective_density_of_conduction_states_at_300_K_per_cm3": 1.6e+21, "conduction_bottom_at": "near k = (0.5, 0.1, −0.06)", "distance_to_the_next_conduction_band_of_its_spin_eV": 0.0, "hole_mass_mₑ": 4.7, "hole_masses_by_direction_mₑ": {"at 12° from c": 3.6, "along b": 4.5, "at 12° from the normal to the bc plane": 7.4}, "hole_density_of_states_mass_mₑ": 6.9, "effective_density_of_valence_states_at_300_K_per_cm3": 4.5e+20, "valence_top_at": "zone-boundary point k = (0, 0.5, 0)", "distance_to_the_next_valence_band_of_its_spin_eV": 0.0}, "structure": {"cell": {"a": 5.114, "b": 5.103, "c": 12.835, "beta": 105.42}, "sites": [["Fe", "4e", 0.1102, 0.2458, 0.072], ["Te", "4e", 0.3219, 0.1921, 0.832], ["O", "4e", 0.0762, 0.0787, 0.7031], ["O", "4e", 0.1221, 0.0651, 0.929], ["O", "4e", 0.4565, 0.11, 0.1569], ["F", "4e", 0.2372, 0.5627, 0.0099]], "relaxed_in": "r²SCAN+U (U = 2.5 eV on Fe)", "starting_structure": "a measured one from the Crystallography Open Database"}, "ground_state": {"method": "r²SCAN+U", "program": "dft", "energy_above_hull_meV_per_atom": 0, "magnetic_order": "antiferromagnetic"}, "notes_on_the_results": {"notes": ["Electrons, whose edge lies at a point near k = (0.5, 0.1, −0.06): 5.27 mₑ along a, 37.4 along b and 74 normal to the ab plane, with a harmonic mean of 13.0. Their density-of-states mass, with all bands and valleys, is 16.0 mₑ. At the edge's own wavevector, the next band of its spin lies 0.03 eV higher. Among the states within 0.1 eV of the edge, that vertical distance falls to zero."], "on_the_method": {"known_error": "We have no test on magnets or on bands as narrow as its electrons' and holes', whose masses depend strongly on the functional and the U, and whose real carriers often hop as small polarons."}}, "run_times": {"this_property": ["r²SCAN+U single point with band energies, 6 runs (24 atoms, 120 k-points, spin-polarised): from 37 s (bands at 2 k-points) to 2.5 min (bands at 320 k-points) on 16 vCPUs (AMD EPYC), summing to 10 min.", "BoltzTraP2, band interpolation and Boltzmann transport (24 atoms, 20 bands, 466 irreducible k-points): 12 s on 4 vCPUs (AMD EPYC).", "Together these used 2.7 vCPU-hours."]}}